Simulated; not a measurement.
{"formula": "YMg2Pd9", "space_group": "P4/mmm", "property": "relaxed structure and formation energy", "method": {"name": "r²SCAN", "program": "dft", "known_error": "On alloys and other crystals with few anions or none in our tests, it missed measured formation enthalpies by 0.05 eV per atom and volumes by 1.5% on average. Its competing phases and elements may have used any of our builds. Put on one zero, their energies agreed within 0.13 meV per atom in nine of ten, but about one magnetic run in fifty ended in another state."}, "notes": ["A learned potential took the relaxation's first steps, and DFT finished it. No distortion of lower symmetry was looked for, except any that an order of spins or orbitals brings, so the crystal may be unstable against one.", "The hull is built from a list of measured and predicted phases of these elements, in the same method. Most of those were relaxed by a learned potential and then loosely by DFT, which in a few left the potential's cell as it was.", "In our tests the cohesive energies of 22 transition metals missed by 0.4 eV per atom on average, and a compound carries its elements' errors in proportion.", "The states at the Fermi level are averaged over about 0.1 eV.", "A label such as Pd1 counts that element's sites, in the structure's order.", "The formation energy is relative to hcp Y (ferromagnetic in r²SCAN, unlike the real metal; the moments lower that metal by about 40 meV per Y atom), hcp Mg and fcc Pd (ferromagnetic in r²SCAN, unlike the real metal; the moments lower that metal by about 10 meV per Pd atom).", "Our list of phases has no other structure of this formula, so none was compared."], "structure": {"cell": {"a": 4.023, "c": 11.781}, "sites": [["Y", "1a", 0, 0, 0], ["Mg", "2g", 0, 0, 0.3396], ["Pd", "1c", 0.5, 0.5, 0], ["Pd", "2e", 0, 0.5, 0.5], ["Pd", "2h", 0.5, 0.5, 0.3382], ["Pd", "4i", 0, 0.5, 0.1773]], "relaxed_in": "r²SCAN", "before_relaxation": {"source": "a calculated one from the Alexandria database", "space_group": "P4/mmm", "cell": {"a": 4.05, "c": 11.948}, "sites": [["Y", "1a", 0, 0, 0], ["Mg", "2g", 0, 0, 0.3395], ["Pd", "1c", 0.5, 0.5, 0], ["Pd", "2e", 0, 0.5, 0.5], ["Pd", "2h", 0.5, 0.5, 0.3384], ["Pd", "4i", 0, 0.5, 0.1771]]}}, "values": {"formation_energy_eV_per_atom": -0.59, "energy_above_hull_meV_per_atom": 18, "cohesive_energy_eV_per_atom": 4.29, "band_gap_eV": 0.0, "states_at_fermi_level_per_eV_per_atom": 0.92, "unenhanced_sommerfeld_coefficient_mJ_per_K2_per_mol_of_atoms": 2.16, "density_g_per_cm3": 9.54, "volume_Å3_per_atom": 15.88, "magnetic_order": "none", "dimensions_of_bonding": 3, "is_polar": false, "nearest_neighbours_Å": {"Mg–Pd": 2.76, "Pd–Pd": 2.76, "Y–Pd": 2.84}, "neighbours": {"Y": "12 Pd (4 at 2.84 and 8 at 2.90 Å) [cuboctahedron]", "Mg": "12 Pd (4 at 2.76, 4 at 2.78 and 4 at 2.84 Å) [cuboctahedron]", "Pd1": "4 Y at 2.84 Å and 8 Pd at 2.90 Å [cuboctahedron]", "Pd2": "4 Mg at 2.76 Å and 8 Pd (4 at 2.77 and 4 at 2.84 Å) [cuboctahedron]", "Pd3": "8 Pd (4 at 2.76 and 4 at 2.77 Å) and 4 Mg at 2.84 Å [cuboctahedron]", "Pd4": "8 Pd (2 at 2.76, 4 at 2.84 and 2 at 2.90 Å), 2 Mg at 2.78 Å and 2 Y at 2.90 Å [cuboctahedron]"}, "shortest_distances_of_other_pairs_Å": {"Mg–Mg": 3.78}, "lowest_mixture_of_other_formulas": [{"formula": "MgPd3", "space_group": "I4/mmm", "share_of_atoms": 0.667, "formation_energy_eV_per_atom": -0.471, "structure_is_from": "the Materials Project"}, {"formula": "YPd3", "space_group": "Pm-3m", "share_of_atoms": 0.333, "formation_energy_eV_per_atom": -0.883, "structure_is_from": "the Materials Project"}], "energy_above_that_mixture_meV_per_atom": 18}, "notes_on_the_results": {"notes": ["The relaxed crystal is itself among the listed phases, one from Alexandria.", "No lower state came from starting with parallel or opposed spins."]}, "run_times": {"relaxation_and_ground_state": ["The learned potential PET-MAD, first guess at the structure, which DFT may not use (12 atoms): 15 s on 4 vCPUs (AMD EPYC).", "r²SCAN single point, 16 runs (12 atoms): from 8 s (196 k-points, light settings) to 24 s (243 k-points, spin-polarised, light settings) on 4 vCPUs (AMD EPYC), summing to 4.6 min.", "r²SCAN single point, 5 runs (spin-polarised, light settings): from 9 s to 37 s (both of those: 12 atoms, 243 k-points) on 16 vCPUs (AMD EPYC), summing to 98 s.", "r²SCAN relaxation (12 atoms, 196 k-points, 5 steps): 9 s on 16 vCPUs (AMD EPYC).", "r²SCAN single point with band energies (12 atoms, 256 k-points, bands at 115 k-points): 12 s on 16 vCPUs (AMD EPYC).", "Together these used 51 vCPU-minutes."]}}